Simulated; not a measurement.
{"formula": "Nd2CuO4", "space_group": "I4/mmm", "property": "electronic permittivity and Born charges", "method": {"name": "HSE06 perturbation theory, with the ions held, on the structure from r²SCAN, in its magnetic order and averaged over that order's domains", "program": "our DFT code", "known_error": "In our tests of HSE06 on 15 magnetic insulators, beside four in which it gave no value or didn't finish, the electronic permittivity was typically 6% from the measured one, and no crystal's mean error was much over 10%, except in two compounds of Eu, whose values were 20 and 51% too high, but no tested crystal had 4f in the core."}, "notes": ["The indices and the reflectance, at normal incidence, hold well below the gap and above the vibrations, and the polarisability is by Clausius and Mossotti's relation. A single permittivity is a mean over directions, and the single index and the reflectance follow from the mean electronic permittivity. The principal indices are listed lowest first, and the birefringence is their spread.", "Tensors have x along a and y in the plane of a and b, and a Born tensor is that of the atom at its site's listed position, with a row for each direction of the field. An element's sites are numbered in the structure's order.", "The structure's stability wasn't tested in HSE06.", "The remaining notes are on the crystal's structure and ground state.", "Nd is calculated as trivalent, with its 4f electrons held in the core, so their moment and levels are left out. Its PAW file is pslibrary's, regenerated with an added f projector that was set by agreement with VASP.", "r²SCAN can choose the wrong magnetic order, or give one to a crystal that really has none."], "caution": "Some of these results are doubtful; see the notes after them.", "structure": {"cell": {"a": 3.949, "c": 12.267}, "sites": [["Nd", "4e", 0, 0, 0.351], ["Cu", "2a", 0, 0, 0], ["O", "4c", 0, 0.5, 0], ["O", "4d", 0, 0.5, 0.25]], "relaxed_in": "r²SCAN", "starting_structure": "a measured one from the Crystallography Open Database"}, "values": {"electronic_permittivity": 4.72, "refractive_index": 2.17, "principal_refractive_indices": [1.989, 2.257, 2.257], "birefringence": 0.268, "reflectance_below_the_gap": 0.136, "electronic_polarisability_Å3_per_formula_unit": 12.6, "electronic_permittivity_tensor": [[5.09, 0, 0], [0, 5.09, 0], [0, 0, 3.96]], "born_charges_e": [{"site": "Nd", "mean": 3.95, "tensor": [[3.99, 0, 0], [0, 3.99, 0], [0, 0, 3.87]]}, {"site": "Cu", "mean": 2.03, "tensor": [[2.71, 0, 0], [0, 2.71, 0], [0, 0, 0.67]]}, {"site": "O1", "mean": -2.38, "tensor": [[-2.17, 0, 0], [0, -3.02, 0], [0, 0, -1.94]]}, {"site": "O2", "mean": -2.59, "tensor": [[-2.75, 0, 0], [0, -2.75, 0], [0, 0, -2.26]]}]}, "ground_state": {"method": "r²SCAN", "program": "our DFT code", "energy_above_hull_meV_per_atom": 0, "magnetic_order_without_4f_moments": "antiferromagnetic"}, "notes_on_the_results": {"notes": ["Where the gap without exact exchange is narrow or closed, as it is here, HSE06's electronic permittivity can be far off.", "The remaining notes are on the crystal's structure and ground state.", "Learned potentials relaxed some other structures of this formula and put them higher, and DFT didn't calculate them, so one may still be lower.", "Without a U, the gap in r²SCAN of a compound with moments on an open d shell can be several times too narrow."]}, "run_times": {"this_property": ["Our DFT code, HSE06 single point (14 atoms, 48 k-points, spin-polarised): 3.7 min on 16 vCPUs (AMD EPYC).", "Our DFT code, HSE06 DFPT permittivity and Born charges with their ground state (14 atoms, 48 k-points, spin-polarised): 15 min on 32 vCPUs (AMD EPYC).", "Together these used 8.9 vCPU-hours."]}}